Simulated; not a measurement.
{"material": "amorphous Hf₀.₈P₀.₂O₁.₈N₀.₂ on monolayer MoS₂", "family": "amorphous insulators on monolayer channels", "design": {"channel": "MoS2", "host": "Hf", "guest": "P", "share": 0.2, "nitrogen": 0.1}, "what": "one periodic stack of amorphous Hf₀.₈P₀.₂O₁.₈N₀.₂ and monolayer MoS₂, with two interfaces", "formula": "Hf30Mo12H8N8O72P8S24", "method": "A stack is periodic, with one perfect trigonal prismatic sheet of 12 formula units between the two faces of a film of the insulator. The film was melted and quenched alone by the learned potential PET-MAD, with every mass set to 25 u, and four hydrogens on each face, which extra anions balance (two H₂O in an oxide). Restraints kept it within 21 Å, the anions apart, and each hydrogen on an anion near its face. That potential, with D3's dispersion, laid the sheet on the film and set the stack's height. Then r²SCAN+rVV10 relaxed its atoms for up to about eight steps at Γ, and r²SCAN at one other k-point lined up the sheet and the film's middle by the potentials at their atoms. The insulator's edges are medians over 6 cells of the glass alone, which PET-MAD quenched and r²SCAN relaxed. They are from PBE0 with 1/ε∞ of exact exchange, in one snapshot of PET-MAD's zero-point and 300 K vibrations. The sheet is cut from the 2H crystal, as r²SCAN+rVV10 relaxes that. Its edges are the free sheet's in HSE06, each moved as spin–orbit coupling moves r²SCAN's. The code is our DFT code, but for the crystal, the spin–orbit shifts and the glass's ε∞, which are VASP's.", "check_against_measurements": {"summary": "This method failed its check, against 20 barriers for holes by photoemission on MoS₂ and WS₂ of one or more layers. A change of insulator was 1.31 eV off (root mean square), where 0.5 was allowed and predicting no change gives 1.28. The values were 1.0 eV off, and the worst, one each of TiO₂ and ZnO, 2.5 eV. Three changes of channel on silica were 0.95 eV off, against 0.57. Six conduction edges by internal photoemission were from 0.4 eV too low to 1.4 eV too high. These figures are from before hydrogen was tethered to the anions in the melt. The channel's gap, which the barrier for electrons subtracts, is unchecked, as are the density, the permittivity and the bonds.", "properties": {}}, "caveats": ["The barriers rest on the dipoles of the film's faces, which the potential and the assumed amount of hydrogen set, and the standard errors leave that out. The potential feels no long-range field, and nothing keeps a film unpolarised. So a stack's barriers are for the film's middle, between faces whose own can differ by 2 eV. An insulator that is grown on a sheet may meet it quite differently, and its screening of the sheet's gap isn't included.", "A stack has a gap if r²SCAN gives it over 0.3 eV at its one k-point. The others are averaged in, and the mean is unsound if they are the majority.", "By our own rule, a cell is partly crystallised if its cations' strongest Bragg peak is over half a perfect crystal's. Glassy ones have 0.15 to 0.4 of it, and some lie between.", "The hybrid's gaps of these glasses can miss those of real films by about 2 eV either way. Silica's is 9.9 eV against a measured 8.9 (Afanas'ev and Stesmans, 2000).", "The quick quench leaves defects in some films, such as molecules of water, or silicon with under four anions."], "against_photoemission": "This very pair wasn't compared. In the check's HfO₂ on multilayer MoS₂, the barrier for holes is 0.19 eV above the median of 2 series of measurements (whose values span 0.2 eV). Nitrogen moves the valence edge, and this design may miss by another amount.", "this_stack": {"electron_barrier_ev": 2.111, "hole_barrier_ev": 1.748, "r2scan_gap_at_one_k_point_ev": 1.991}, "mean_of_all_stacks": {"electron_barrier_ev": 2.247, "hole_barrier_ev": 1.617, "percent_with_a_gap": 81.25}, "partly_crystallised": false, "strongest_bragg_peak_of_the_cations": 0.271, "closest_pair_across_without_hydrogen": {"atoms": "S–O", "angstrom": 3.1}, "hydrogens_on_no_anion": 0, "oxygens_with_two_or_more_hydrogens": 1, "quench_ps": 14.4, "structure_from_learned_potential": {"lattice_angstrom": [[11.0, 0.0, 0.0], [-5.5, 9.526, 0.0], [0.0, 0.0, 24.759]], "sites_fractional": [["Mo", 0.1724, 0.6666, 0.0577], ["S", 0.8394, 0.3329, 0.9948], ["S", 0.8393, 0.3332, 0.1205], ["Mo", 0.3397, 0.9994, 0.0582], ["S", 0.0062, 0.6666, 0.995], ["S", 0.006, 0.6661, 0.1207], ["Mo", 0.1729, 0.1658, 0.0576], ["S", 0.8414, 0.8343, 0.9945], ["S", 0.8389, 0.8332, 0.1201], ["Mo", 0.3385, 0.4988, 0.0562], ["S", 0.0064, 0.1667, 0.9949], ["S", 0.0057, 0.1662, 0.1203], ["Mo", 0.5061, 0.8338, 0.0568], ["S", 0.171, 0.5004, 0.9947], ["S", 0.1735, 0.4998, 0.12], ["Mo", 0.5072, 0.3331, 0.0573], ["S", 0.1732, 0.9982, 0.9959], ["S", 0.1727, 0.9998, 0.121], ["Mo", 0.6747, 0.6664, 0.0565], ["S", 0.34, 0.3316, 0.9944], ["S", 0.3407, 0.335, 0.119], ["Mo", 0.8393, 0.9995, 0.0574], ["S", 0.5067, 0.6667, 0.9938], ["S", 0.5063, 0.6653, 0.1177], ["Mo", 0.673, 0.1664, 0.0577], ["S", 0.3383, 0.8332, 0.9947], ["S", 0.3399, 0.8327, 0.1203], ["Mo", 0.8396, 0.4995, 0.0576], ["S", 0.506, 0.1654, 0.995], ["S", 0.507, 0.1672, 0.1209], ["Mo", 0.006, 0.8326, 0.058], ["S", 0.6739, 0.4992, 0.9943], ["S", 0.6732, 0.5005, 0.1199], ["Mo", 0.0056, 0.3329, 0.0577], ["S", 0.6736, 0.0008, 0.9944], ["S", 0.6726, 0.9994, 0.1203], ["N", 0.7294, 0.83, 0.3451], ["O", 0.5993, 0.1548, 0.7805], ["O", 0.2699, 0.2221, 0.7459], ["Hf", 0.0612, 0.7381, 0.7139], ["P", 0.403, 0.5873, 0.756], ["Hf", 0.6028, 0.5032, 0.4995], ["Hf", 0.0651, 0.7315, 0.3386], ["O", 0.0338, 0.071, 0.3172], ["O", 0.5183, 0.3245, 0.5438], ["Hf", 0.8775, 0.1663, 0.6626], ["O", 0.9423, 0.4777, 0.4743], ["O", 0.4137, 0.7098, 0.3596], ["O", 0.2703, 0.4764, 0.5924], ["P", 0.0964, 0.841, 0.4466], ["O", 0.7987, 0.5411, 0.5399], ["P", 0.6482, 0.9902, 0.5705], ["O", 0.824, 0.3074, 0.6958], ["O", 0.7114, 0.6274, 0.7882], ["O", 0.4578, 0.1964, 0.2996], ["O", 0.3872, 0.7048, 0.4609], ["Hf", 0.8652, 0.0468, 0.35], ["N", 0.6536, 0.2368, 0.3829], ["P", 0.1572, 0.5902, 0.8025], ["Hf", 0.8602, 0.4783, 0.6415], ["O", 0.4015, 0.2064, 0.8273], ["O", 0.6532, 0.4248, 0.6389], ["O", 0.2276, 0.9782, 0.7227], ["Hf", 0.1176, 0.2201, 0.443], ["O", 0.0317, 0.4433, 0.7904], ["O", 0.7086, 0.2366, 0.4835], ["Hf", 0.8865, 0.846, 0.6225], ["O", 0.167, 0.8931, 0.2916], ["O", 0.0314, 0.2964, 0.486], ["Hf", 0.613, 0.1499, 0.3057], ["N", 0.1014, 0.0158, 0.6315], ["O", 0.5907, 0.8443, 0.5433], ["Hf", 0.4202, 0.8627, 0.4111], ["O", 0.3487, 0.0751, 0.5674], ["O", 0.2111, 0.3844, 0.8823], ["Hf", 0.4273, 0.1784, 0.7503], ["Hf", 0.0873, 0.0593, 0.715], ["Hf", 0.77, 0.9157, 0.4823], ["O", 0.5741, 0.3947, 0.7405], ["O", 0.1738, 0.9918, 0.4656], ["Hf", 0.7481, 0.7977, 0.7435], ["Hf", 0.3947, 0.5512, 0.4069], ["P", 0.8838, 0.0928, 0.803], ["O", 0.6971, 0.7038, 0.6699], ["O", 0.3661, 0.3059, 0.6322], ["O", 0.0832, 0.23, 0.6784], ["O", 0.1616, 0.1262, 0.886], ["O", 0.9317, 0.0319, 0.4313], ["Hf", 0.889, 0.3967, 0.3559], ["O", 0.9838, 0.2403, 0.5917], ["Hf", 0.8966, 0.3131, 0.5308], ["P", 0.8949, 0.5826, 0.4893], ["O", 0.2181, 0.3855, 0.397], ["Hf", 0.5239, 0.5044, 0.6438], ["O", 0.5425, 0.0376, 0.571], ["N", 0.8497, 0.6001, 0.3302], ["O", 0.6753, 0.7159, 0.458], ["O", 0.3764, 0.4779, 0.7981], ["O", 0.9403, 0.7002, 0.6381], ["Hf", 0.22, 0.0926, 0.304], ["Hf", 0.4918, 0.3109, 0.3708], ["O", 0.8369, 0.1307, 0.7486], ["O", 0.7192, 0.0414, 0.2929], ["O", 0.4712, 0.9499, 0.3341], ["O", 0.0785, 0.5621, 0.3427], ["Hf", 0.2564, 0.2618, 0.827], ["O", 0.7803, 0.5573, 0.445], ["O", 0.5379, 0.7281, 0.7627], ["O", 0.3989, 0.5397, 0.6972], ["Hf", 0.7414, 0.673, 0.3798], ["O", 0.2163, 0.2179, 0.5158], ["O", 0.7908, 0.3267, 0.2884], ["O", 0.4618, 0.1255, 0.6705], ["Hf", 0.1783, 0.25, 0.6007], ["O", 0.0469, 0.5531, 0.6844], ["N", 0.6431, 0.9979, 0.4288], ["O", 0.2753, 0.6173, 0.7574], ["Hf", 0.8258, 0.3061, 0.7776], ["Hf", 0.2705, 0.9824, 0.6379], ["O", 0.8707, 0.9726, 0.687], ["O", 0.461, 0.062, 0.4495], ["N", 0.0221, 0.737, 0.4939], ["O", 0.4151, 0.4965, 0.484], ["O", 0.2147, 0.6053, 0.8577], ["O", 0.774, 0.0776, 0.5321], ["O", 0.5598, 0.5895, 0.5704], ["O", 0.3065, 0.7241, 0.5672], ["Hf", 0.1841, 0.5935, 0.6215], ["P", 0.7151, 0.4993, 0.7679], ["P", 0.6297, 0.1373, 0.4371], ["O", 0.2864, 0.1811, 0.3808], ["Hf", 0.5687, 0.8322, 0.3059], ["Hf", 0.3602, 0.159, 0.496], ["O", 0.0058, 0.4966, 0.5816], ["O", 0.2226, 0.7905, 0.6564], ["O", 0.2051, 0.8165, 0.4115], ["Hf", 0.5574, 0.2271, 0.6019], ["O", 0.7975, 0.9351, 0.8095], ["O", 0.7047, 0.9947, 0.627], ["N", 0.5404, 0.5138, 0.3679], ["O", 0.9574, 0.8414, 0.7384], ["O", 0.99, 0.8151, 0.3995], ["O", 0.5132, 0.7416, 0.2379], ["O", 0.1179, 0.7009, 0.7867], ["O", 0.5016, 0.3255, 0.4505], ["O", 0.9255, 0.2452, 0.3732], ["O", 0.7499, 0.4254, 0.8127], ["O", 0.8366, 0.5472, 0.7262], ["O", 0.8551, 0.8782, 0.5475], ["O", 0.858, 0.1866, 0.841], ["O", 0.0398, 0.1368, 0.7937], ["Hf", 0.4136, 0.6424, 0.5363], ["O", 0.762, 0.2835, 0.5974], ["N", 0.2541, 0.218, 0.2395], ["H", 0.1821, 0.2374, 0.2227], ["H", 0.5095, 0.7018, 0.203], ["H", 0.8098, 0.5584, 0.2933], ["H", 0.3468, 0.2724, 0.2204], ["H", 0.5775, 0.1384, 0.8185], ["H", 0.1444, 0.331, 0.9102], ["H", 0.2143, 0.4787, 0.8753], ["H", 0.1998, 0.0737, 0.9025]]}, "structure_after_r2scan": {"lattice_angstrom": [[11.0, 0.0, 0.0], [-5.5, 9.526, 0.0], [0.0, 0.0, 24.759]], "sites_fractional": [["Mo", 0.2515, 0.7036, 0.0568], ["S", 0.9182, 0.3697, 0.9934], ["S", 0.9178, 0.3701, 0.1198], ["Mo", 0.4181, 0.0363, 0.0566], ["S", 0.0851, 0.7033, 0.9935], ["S", 0.0845, 0.7033, 0.1197], ["Mo", 0.2514, 0.2031, 0.0566], ["S", 0.9184, 0.8703, 0.9932], ["S", 0.9177, 0.869, 0.1196], ["Mo", 0.4174, 0.5359, 0.0561], ["S", 0.0834, 0.2027, 0.9944], ["S", 0.0842, 0.2028, 0.1196], ["Mo", 0.5844, 0.8701, 0.0564], ["S", 0.2509, 0.5373, 0.9937], ["S", 0.252, 0.5369, 0.1199], ["Mo", 0.5847, 0.3698, 0.0563], ["S", 0.252, 0.0367, 0.9937], ["S", 0.2514, 0.0363, 0.1196], ["Mo", 0.7521, 0.7029, 0.056], ["S", 0.4177, 0.3692, 0.9931], ["S", 0.4182, 0.3701, 0.1193], ["Mo", 0.917, 0.0357, 0.0568], ["S", 0.5847, 0.7031, 0.9931], ["S", 0.585, 0.7024, 0.1183], ["Mo", 0.7516, 0.2031, 0.0567], ["S", 0.4176, 0.8697, 0.9934], ["S", 0.4183, 0.8702, 0.1198], ["Mo", 0.9182, 0.5365, 0.0565], ["S", 0.585, 0.2028, 0.9935], ["S", 0.5848, 0.2034, 0.1198], ["Mo", 0.0847, 0.8699, 0.0565], ["S", 0.7517, 0.5361, 0.9931], ["S", 0.7514, 0.5364, 0.1194], ["Mo", 0.0846, 0.3703, 0.057], ["S", 0.7512, 0.0366, 0.9934], ["S", 0.7505, 0.036, 0.1198], ["N", 0.7147, 0.8219, 0.3451], ["O", 0.5702, 0.1494, 0.7793], ["O", 0.2437, 0.2178, 0.7448], ["Hf", 0.0345, 0.7311, 0.7129], ["P", 0.3767, 0.5809, 0.7553], ["Hf", 0.5767, 0.4901, 0.5021], ["Hf", 0.0475, 0.719, 0.341], ["O", 0.0239, 0.0605, 0.3176], ["O", 0.4854, 0.311, 0.5454], ["Hf", 0.8493, 0.1578, 0.662], ["O", 0.906, 0.4537, 0.4631], ["O", 0.4023, 0.7039, 0.3607], ["O", 0.2419, 0.4631, 0.5912], ["P", 0.0743, 0.822, 0.4493], ["O", 0.7778, 0.5023, 0.5392], ["P", 0.6256, 0.9764, 0.5697], ["O", 0.8017, 0.3023, 0.6978], ["O", 0.6867, 0.6218, 0.787], ["O", 0.4485, 0.1886, 0.3024], ["O", 0.3619, 0.6919, 0.4621], ["Hf", 0.8545, 0.0342, 0.3494], ["N", 0.6404, 0.2261, 0.3873], ["P", 0.1298, 0.5836, 0.8021], ["Hf", 0.8366, 0.4693, 0.6402], ["O", 0.3801, 0.2039, 0.8239], ["O", 0.6293, 0.411, 0.6361], ["O", 0.2054, 0.9764, 0.7213], ["Hf", 0.0842, 0.2211, 0.4403], ["O", 0.0033, 0.4377, 0.7897], ["O", 0.6764, 0.22, 0.4893], ["Hf", 0.8583, 0.8354, 0.6217], ["O", 0.1538, 0.8814, 0.2947], ["O", 0.019, 0.3052, 0.4895], ["Hf", 0.6062, 0.1458, 0.3092], ["N", 0.0743, 0.0069, 0.6303], ["O", 0.5669, 0.8303, 0.5431], ["Hf", 0.3998, 0.8512, 0.4117], ["O", 0.3243, 0.0626, 0.5656], ["O", 0.1755, 0.3696, 0.8806], ["Hf", 0.3997, 0.1725, 0.7465], ["Hf", 0.0613, 0.0532, 0.7136], ["Hf", 0.743, 0.9013, 0.4804], ["O", 0.5471, 0.3949, 0.7356], ["O", 0.1485, 0.97, 0.4702], ["Hf", 0.7225, 0.792, 0.7425], ["Hf", 0.3842, 0.5465, 0.4082], ["P", 0.8571, 0.0832, 0.8024], ["O", 0.6714, 0.6931, 0.6701], ["O", 0.3356, 0.2946, 0.6344], ["O", 0.0548, 0.2221, 0.6776], ["O", 0.1367, 0.1108, 0.8825], ["O", 0.9095, 0.0181, 0.4323], ["Hf", 0.8824, 0.3859, 0.367], ["O", 0.9561, 0.2237, 0.5906], ["Hf", 0.8698, 0.3009, 0.5322], ["P", 0.8694, 0.5611, 0.4873], ["O", 0.2083, 0.3823, 0.3961], ["Hf", 0.4989, 0.4886, 0.6461], ["O", 0.5196, 0.0236, 0.57], ["N", 0.8322, 0.5848, 0.334], ["O", 0.6385, 0.702, 0.4558], ["O", 0.3515, 0.4727, 0.798], ["O", 0.9129, 0.6904, 0.636], ["Hf", 0.2112, 0.0823, 0.3062], ["Hf", 0.4772, 0.3013, 0.3731], ["O", 0.8062, 0.119, 0.7484], ["O", 0.7095, 0.0345, 0.2959], ["O", 0.4612, 0.9443, 0.3356], ["O", 0.0648, 0.5527, 0.3492], ["Hf", 0.2323, 0.2548, 0.8255], ["O", 0.754, 0.5558, 0.4487], ["O", 0.5118, 0.7216, 0.7615], ["O", 0.3711, 0.5318, 0.6966], ["Hf", 0.7219, 0.6607, 0.3796], ["O", 0.1856, 0.2048, 0.5139], ["O", 0.7908, 0.3178, 0.2977], ["O", 0.4391, 0.1182, 0.668], ["Hf", 0.1511, 0.2393, 0.5984], ["O", 0.0211, 0.5464, 0.6839], ["N", 0.6177, 0.9844, 0.4337], ["O", 0.2484, 0.6101, 0.7572], ["Hf", 0.7973, 0.2952, 0.7785], ["Hf", 0.2447, 0.9749, 0.6362], ["O", 0.845, 0.9648, 0.6869], ["O", 0.4353, 0.051, 0.4495], ["N", 0.0015, 0.7111, 0.4955], ["O", 0.3917, 0.4818, 0.4854], ["O", 0.1862, 0.5966, 0.8575], ["O", 0.7534, 0.0646, 0.5321], ["O", 0.5351, 0.5757, 0.5724], ["O", 0.2896, 0.7165, 0.5704], ["Hf", 0.1623, 0.5841, 0.6227], ["P", 0.6888, 0.4945, 0.7648], ["P", 0.6035, 0.1236, 0.441], ["O", 0.2722, 0.1687, 0.3834], ["Hf", 0.5541, 0.8251, 0.3063], ["Hf", 0.3306, 0.1491, 0.4946], ["O", 0.9856, 0.4841, 0.5812], ["O", 0.1943, 0.783, 0.6558], ["O", 0.1847, 0.8027, 0.4135], ["Hf", 0.5361, 0.2125, 0.5992], ["O", 0.7724, 0.926, 0.8098], ["O", 0.6798, 0.9792, 0.6265], ["N", 0.5234, 0.5025, 0.3675], ["O", 0.9334, 0.8355, 0.7374], ["O", 0.9682, 0.7981, 0.4023], ["O", 0.4974, 0.7381, 0.2367], ["O", 0.093, 0.696, 0.7859], ["O", 0.4853, 0.3163, 0.4524], ["O", 0.9255, 0.2336, 0.382], ["O", 0.7198, 0.4171, 0.8091], ["O", 0.8104, 0.5442, 0.7234], ["O", 0.8263, 0.8583, 0.5461], ["O", 0.8334, 0.1778, 0.8408], ["O", 0.0128, 0.1286, 0.7921], ["Hf", 0.3892, 0.6295, 0.537], ["O", 0.7425, 0.2646, 0.6016], ["N", 0.2492, 0.2097, 0.2415], ["H", 0.1781, 0.2294, 0.2237], ["H", 0.5196, 0.6993, 0.206], ["H", 0.7938, 0.5364, 0.2977], ["H", 0.3441, 0.269, 0.2242], ["H", 0.5428, 0.1414, 0.8171], ["H", 0.1056, 0.3132, 0.9073], ["H", 0.1804, 0.4644, 0.8747], ["H", 0.1556, 0.0354, 0.888]]}, "definitions": "The barrier for holes is the channel's valence edge less the insulator's, and that for electrons is the insulator's conduction edge less the channel's. By our own rule, the glass's valence edge passes over one filled level for every 20 anions, which in oxides usually puts it 0.2 to 0.7 eV under the highest, and with nitrogen can put it further. Its conduction edge passes over up to as many empty levels that are spread over fewer than ten atoms.", "run_times": ["r²SCAN and HSE06 on the channel in our DFT code, 2 runs (3 to 12 atoms): 8 to 30 s each on 16 vCPUs (AMD EPYC, Intel Xeon).", "melt, quench and vibrations of the glass with PET-MAD, 6 runs (105 atoms): 2,264 to 3,047 s each on 4 vCPUs (AMD EPYC).", "r²SCAN relaxation of the glass in our DFT code, 6 runs (105 atoms): 192 to 1,246 s each on 16 vCPUs (AMD EPYC, Intel Xeon).", "levels of the glass in our DFT code, once with HSE06 and twice with dielectric-dependent PBE0, 6 runs (105 atoms): 442 to 782 s each on 16 vCPUs (AMD EPYC).", "melt and quench of the film with PET-MAD, 16 runs (126 atoms): 1,918 to 2,614 s each on 4 vCPUs (AMD EPYC).", "relaxation of the sheet on the film with PET-MAD and D3, 16 runs (162 atoms): 394 to 1,033 s each on 4 vCPUs (AMD EPYC, Intel Xeon).", "r²SCAN+rVV10 relaxation of the stack in our DFT code, 16 runs (162 atoms): 95 to 273 s each on 16 vCPUs (AMD EPYC)."]}